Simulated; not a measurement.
{"formula": "Na5AuO2(CO3)", "space_group": "Pmm2", "property": "band gap", "method": {"name": "HSE06, without phonons or spin–orbit coupling, but for the values that name the coupling", "program": "dft", "known_error": "In our tests on 150 semiconductors to which it gave 1 to 4 eV, HSE06 missed the measured gap by 0.3 eV on average, and was up to about 1 eV too narrow in ionic ones."}, "notes": ["The change that spin–orbit coupling makes to the gap is from HSE06 made self-consistent with it.", "In our tests on 16 gaps under 4 eV, HSE06 with the coupling was 0.2 eV narrower than measured on average, and it can be 1 eV narrower in an ionic crystal.", "Coordinates of k are in the reciprocal axes of the conventional cell."], "values": {"band_gap_eV": 3.13, "gap_type": "indirect", "valence_top_at": "zone-boundary point k = (0, 0.5, 0.5)", "conduction_bottom_at": "zone-boundary point k = (0, 0, 0.5)", "least_direct_gap_eV": 3.18, "least_direct_gap_at": "zone-boundary point k = (0, 0.5, 0.5)", "band_gap_with_spin_orbit_eV": 3.01, "least_direct_gap_with_spin_orbit_eV": 3.07}, "structure": {"cell": {"a": 4.425, "b": 8.705, "c": 4.786}, "sites": [["Na", "1a", 0, 0, 0], ["Na", "2g", 0, 0.2649, 0.4588], ["Na", "2h", 0.5, 0.2454, 0.966], ["Au", "1b", 0, 0.5, 0.9571], ["C", "1c", 0.5, 0, 0.5378], ["O", "1c", 0.5, 0, 0.8064], ["O", "2g", 0, 0.2698, 0.9555], ["O", "2h", 0.5, 0.1296, 0.4057]], "relaxed_in": "r²SCAN", "starting_structure": "a calculated one, made by putting other elements into a structure from the Materials Project or the Crystallography Open Database and relaxing it with the learned potential PET-OMat"}, "ground_state": {"method": "r²SCAN", "program": "dft", "energy_above_hull_meV_per_atom": 32, "band_gap_eV": 2.14, "band_gap_with_spin_orbit_eV": 2.03, "magnetic_order": "none"}, "run_times": {"this_property": ["HSE06 single point with band energies, 2 runs (12 atoms): 14 s (24 k-points, bands at 2 k-points) and 18 s (75 k-points, bands at 8 k-points) on 16 vCPUs (Intel Xeon).", "HSE06+SOC single point with band energies (12 atoms, 24 k-points, bands at 2 k-points): 1.9 min on 16 vCPUs (Intel Xeon).", "Together these used 40 vCPU-minutes."]}}